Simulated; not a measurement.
{"formula": "Ca3ZnAl", "space_group": "Cmcm", "property": "relaxed structure and formation energy", "method": {"name": "r²SCAN", "program": "dft", "known_error": "On alloys and other crystals with few anions or none in our tests, it missed measured formation enthalpies by 0.05 eV per atom and volumes by 1.5% on average. Its competing phases and elements may have used any of our builds. Put on one zero, their energies agreed within 0.13 meV per atom in nine of ten, but about one magnetic run in fifty ended in another state."}, "notes": ["A learned potential took the relaxation's first steps, and DFT finished it. No distortion of lower symmetry was looked for, except any that an order of spins or orbitals brings, so the crystal may be unstable against one.", "The hull is built from a list of measured and predicted phases of these elements, in the same method. Most of those were relaxed by a learned potential and then loosely by DFT, which in a few left the potential's cell as it was.", "The states at the Fermi level are averaged over about 0.1 eV.", "A label such as Ca1 counts that element's sites, in the structure's order.", "The formation energy is relative to fcc Ca, hcp Zn and fcc Al.", "Our list of phases has no other structure of this formula, so none was compared."], "values": {"formation_energy_eV_per_atom": -0.193, "energy_above_hull_meV_per_atom": 41, "cohesive_energy_eV_per_atom": 2.46, "band_gap_eV": 0.0, "states_at_fermi_level_per_eV_per_atom": 0.58, "unenhanced_sommerfeld_coefficient_mJ_per_K2_per_mol_of_atoms": 1.37, "density_g_per_cm3": 2.46, "volume_Å3_per_atom": 28.65, "magnetic_order": "none", "dimensions_of_bonding": 3, "is_polar": false, "nearest_neighbours_Å": {"Ca–Al": 3.17, "Ca–Zn": 3.18}, "neighbours": {"Ca1": "2 Al at 3.18 Å, 2 Zn at 3.19 Å and 9 Ca at 3.61 to 4.04 Å", "Ca2": "4 Zn (2 at 3.21 and 2 at 3.22 Å), 4 Al (2 at 3.21 and 2 at 3.22 Å) and 6 Ca (2 at 3.61 and 4 at 3.73 Å)", "Ca3": "2 Al at 3.17 Å, 2 Zn at 3.18 Å and 9 Ca at 3.61 to 4.06 Å", "Zn": "8 Ca at 3.18 to 3.22 Å", "Al": "8 Ca at 3.17 to 3.22 Å"}, "shortest_distances_of_other_pairs_Å": {"Zn–Al": 3.67}, "lowest_mixture_of_other_formulas": [{"formula": "Ca8Al3", "space_group": "P-1", "share_of_atoms": 0.367, "formation_energy_eV_per_atom": -0.185, "structure_is_from": "the Materials Project"}, {"formula": "Ca5Zn2Al", "space_group": "I4/mcm", "share_of_atoms": 0.356, "formation_energy_eV_per_atom": -0.211, "structure_is_from": "Alexandria"}, {"formula": "Ca2Zn2Al", "space_group": "Immm", "share_of_atoms": 0.278, "formation_energy_eV_per_atom": -0.328, "structure_is_by_analogy": true}], "energy_above_that_mixture_meV_per_atom": 41}, "structure": {"cell": {"a": 5.276, "b": 20.56, "c": 5.282}, "sites": [["Ca", "4c", 0, 0.0739, 0.25], ["Ca", "4c", 0, 0.2496, 0.25], ["Ca", "4c", 0, 0.425, 0.25], ["Zn", "4c", 0, 0.661, 0.25], ["Al", "4c", 0, 0.8396, 0.25]], "relaxed_in": "r²SCAN", "before_relaxation": {"source": "a calculated one from the Alexandria database", "space_group": "Cmcm", "cell": {"a": 5.285, "b": 20.558, "c": 5.283}, "sites": [["Ca", "4c", 0, 0.0725, 0.25], ["Ca", "4c", 0, 0.2496, 0.25], ["Ca", "4c", 0, 0.4265, 0.25], ["Zn", "4c", 0, 0.6604, 0.25], ["Al", "4c", 0, 0.8405, 0.25]]}}, "notes_on_the_results": {"notes": ["The relaxed crystal is itself among the listed phases, one from Alexandria.", "No moments survive from a start with parallel spins."]}, "run_times": {"relaxation_and_ground_state": ["The learned potential PET-MAD, first guess at the structure, which DFT may not use (10 atoms): 10 s on 4 vCPUs (Intel Xeon).", "r²SCAN single point, 3 runs (10 atoms): from 7 s (128 k-points, light settings) to 41 s (36 k-points, spin-polarised) on 4 vCPUs, summing to 66 s.", "r²SCAN relaxation, 2 runs (10 atoms): 21 s (128 k-points, 6 steps) and 23 s (320 k-points, 4 steps) on 4 vCPUs (AMD EPYC 9R45).", "r²SCAN single point with band energies (10 atoms, 160 k-points, bands at 152 k-points): 18 s on 4 vCPUs (Intel Xeon 6975P-C).", "Together these used 9.2 vCPU-minutes."]}}